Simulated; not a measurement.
{"formula": "CaCoTeO6", "space_group": "Cc", "property": "magnetic ordering temperature, exchange couplings and magnons", "method": {"name": "r²SCAN+U (U = 2.3 eV on Co) fit to collinear orders' energies, with a classical Monte Carlo", "program": "The DFT code and UppASD 6.0.2", "known_error": "On oxides and fluorides with a U it was mostly too low, and came within a quarter of the measured ordering temperature for 7 of 9 in our first test but only 1 of 11 in a second, where it gave 0.1 to 2 times the measured one, and it was far too high for a ferromagnetic iodide."}, "notes": ["These values belong to the calculated collinear order, which may well not be the real one, and another order would have others.", "The couplings are from the energies of collinear orders, with the relaxed crystal held. 15 runs were made, in cells of up to 36 atoms. The k-meshes have 24 to 48 points.", "The model leaves out anisotropy, which can hold a collinear order against a small gain.", "The Curie–Weiss temperature is much rougher than an ordering temperature, and can have the wrong sign where couplings compete.", "A coupling's neighbours are the number of such pairs that an atom of its first site has, on average.", "With the same couplings, quantum spins S would have mean-field and Curie–Weiss temperatures (S + 1)/S times as large as these classical ones.", "With a U the couplings and magnons may still be too strong. Classical spins order too low, which can hide that in the temperature.", "The values leave out spin–orbit coupling.", "The remaining notes are on the crystal's structure and ground state.", "The crystal's structure is within 0.1 Å of space group P-31c.", "In our tests on oxides, the gap in r²SCAN with a U missed measured ones by 0.5 eV on average, and was about as often too wide as too narrow.", "r²SCAN+U can choose the wrong magnetic order, or give one to a crystal that really has none.", "With a U, an order of the d orbitals can distort a crystal far more than it really does."], "caution": "Some of these results are doubtful; see the notes after them.", "structure": {"cell": {"a": 4.982, "b": 8.687, "c": 10.159, "beta": 90.33}, "sites": [["Ca", "4a", 0, 0.0019, 0], ["Co", "4a", 0.0031, 0.3351, 0.75], ["Te", "4a", 0.4964, 0.1656, 0.75], ["O", "4a", 0.1223, 0.4924, 0.6456], ["O", "4a", 0.1791, 0.1863, 0.6444], ["O", "4a", 0.187, 0.1859, 0.1463], ["O", "4a", 0.3012, 0.3158, 0.8546], ["O", "4a", 0.3172, 0.3121, 0.3536], ["O", "4a", 0.3703, 0.0018, 0.3558]], "relaxed_in": "r²SCAN+U (U = 2.3 eV on Co)", "starting_structure": "a calculated one from the Alexandria database"}, "values": {"curie_temperature_K": null, "mean_field_temperature_K": null, "curie_weiss_temperature_K": 5.9, "model_keeps_the_order": false, "magnon_bandwidth_meV": null, "mean_spins_with_what_they_induce_μB": {"Co": 1.0}, "chief_couplings": [{"pair": "Co–Co", "distance_Å": 4.98, "neighbours": 2, "J_meV": 0.18}, {"pair": "Co–Co", "distance_Å": 5.01, "neighbours": 2, "J_meV": 0.43}, {"pair": "Co–Co", "distance_Å": 5.01, "neighbours": 2, "J_meV": 0.17}, {"pair": "Co–Co", "distance_Å": 5.83, "neighbours": 2, "J_meV": -0.02}, {"pair": "Co–Co", "distance_Å": 5.83, "neighbours": 2, "J_meV": 0.01}, {"pair": "Co–Co", "distance_Å": 5.86, "neighbours": 2, "J_meV": 0.0}, {"pair": "Co–Co", "distance_Å": 7.65, "neighbours": 2, "J_meV": 0.0}]}, "ground_state": {"method": "r²SCAN+U", "program": "dft", "energy_above_hull_meV_per_atom": 7, "magnetic_order": "ferromagnetic", "kind_of_order_is_decided_in_this_method": false}, "notes_on_the_results": {"notes": ["They are fitted to E = −Σ J e·e over pairs of unit vectors, so a positive J favours parallel spins. There are 7 couplings, out to 7.7 Å, which take in those of longer bonds. The fit misses the energies by 0.00 meV per spin, where those energies span 1.2 meV per spin.", "All of one atom's couplings add up to: Co +1.51 meV.", "Cooled in UppASD, the model ends in another collinear order, 0.03 meV per spin below this order. That gain is 3.5% of the cooled state's energy. In that state the Co–Co pairs at 5.83 Å that are parallel in this order have a mean cosine of −1.00, and the Co–Co pairs at 5.86 Å that are parallel in this order have a mean cosine of −1.00.", "In a classical Monte Carlo (UppASD) the cooled state orders at 3.4 K, against 6.1 K in mean field. Since that state isn't the collinear order that was calculated, neither of its temperatures is given as a value.", "The remaining notes are on the crystal's structure and ground state.", "The crystal's relaxation began in space group P-31c with 18 atoms in the primitive cell, and didn't keep that symmetry.", "The magnetic order is undecided, since the lowest states are too close to rank with confidence.", "The gap depends on the order: in r²SCAN+U and on the same k-points, another state, with opposed spins and no net moment, has a gap that is 0.07 eV wider."]}, "run_times": {"this_property": ["r²SCAN+U single point, 14 runs (spin-polarised): from 15 s (18 atoms, 48 k-points) to 32 s (36 atoms, 24 k-points) on 16 vCPUs (AMD EPYC), summing to 5.6 min.", "r²SCAN+U single point (18 atoms, 48 k-points, spin-polarised): 33 s on 4 vCPUs (AMD EPYC).", "UppASD, classical Heisenberg Monte Carlo temperature scan with the model's ground state (2 spins and 14 couplings per cell, supercells of some thousands of spins): 52 s on 16 vCPUs (AMD EPYC).", "Together these used 1.8 vCPU-hours."]}}